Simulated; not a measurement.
{"formula": "SrInF5", "space_group": "C2/c", "property": "lattice thermal conductivity", "of": {"temperature_K": 600}, "method": {"name": "the phonons' Boltzmann equation with three-phonon, four-phonon and isotope scattering, and wave-like tunnelling between branches, on forces from r²SCAN", "program": "The DFT code, phono3py 4.13 and FourPhonon 1.3, with our own scripts for the force constants", "known_error": "In our tests near 300 K, some in PBEsol, crystals that were too anharmonic for this method or had imaginary modes came out at 0.3 to 4 times the measured value."}, "notes": ["The crystal is taken as perfectly ordered, and any mixing of its elements on one kind of site, as in a solid solution, would usually lower the conductivity, and greatly if their masses differ widely.", "An element's sites are numbered in the order in which the structure lists them.", "Wavevectors q are in the reciprocal axes of the conventional cell.", "The remaining notes are on the crystal's structure and ground state.", "The gap of a halide in r²SCAN is typically 25 to 35% too narrow, by our tests."], "caution": "Some of these results are doubtful; see the notes after them.", "values": {"conductivity_W_per_m_K": null}, "structure": {"cell": {"a": 9.679, "b": 6.948, "c": 8.185, "beta": 115.09}, "sites": [["Sr", "4e", 0, 0.4575, 0.25], ["In", "4a", 0, 0, 0], ["F", "4e", 0, 0.0839, 0.25], ["F", "8f", 0.0089, 0.2977, 0.9716], ["F", "8f", 0.2307, 0.0175, 0.6183]], "relaxed_in": "r²SCAN", "starting_structure": "a calculated one from the Alexandria database"}, "ground_state": {"method": "r²SCAN", "program": "dft", "energy_above_hull_meV_per_atom": 47, "magnetic_order": "none"}, "notes_on_the_results": {"notes": ["The conductivity isn't settled, since in displacements as large as thermal motion's at 600 K the cubic forces are 31.3% of the harmonic ones, and we trust force constants of the lattice at rest only up to 30%. The fitted force constants give no imaginary phonon.", "Its phonons' widths are on average 29.1% of their frequencies, counting none as over 100%, where we trust this perturbation theory only up to 8%. Without four-phonon scattering, whose calculated rates are unsure once they are so high, the mean width would be 11.1%. The solution itself came to 0.83 W/(m K), as a mean over directions. That and the figures below may be far off, and count as no values. In our tests, crystals that were too anharmonic mostly came out at 0.4 to 0.9 times their measured conductivities, but CuI at 4 times. The force constants were fitted to the forces in 100 randomly displaced supercells, with Born charges found by perturbation theory with r²SCAN.", "By direction, the solution came to 0.98 W/(m K) along a, 0.70 along b and 0.79 along c, and its principal values are 0.70, 0.79 and 1.01. The lowest lies along b.", "The heat capacity is 2.24 MJ/(m³ K). In displacements as large as classical thermal motion's, the cubic forces are 31% of the harmonic ones. The strongest bonds set that figure, which says little of a loosely held atom. Over all the modes, most of which carry little heat, the phonons' widths are on average 29.1% of their frequencies, and would be 11.1% without four-phonon scattering. Four-phonon collisions make 46% of the scattering of those that carry the heat.", "Half of the heat is carried by phonons below 52 cm⁻¹, and nine tenths below 266, in a spectrum that reaches 597 and whose widest gap runs from 320 to 372. Half is carried by free paths of over 0.81 nm, in modes that hold 1.6% of the heat capacity. Half is carried by phonons that are faster than 2.4 km/s, and half by those that live longer than 0.28 ps. These medians follow whichever modes still carry the heat, so more scattering can raise them.", "By frequency, in steps of 50 cm⁻¹ from zero, the shares of the heat are 49, 17, 7, 9, 6, 3, 0, 1 and 2%, with 4% above 450. By branch, counted from the lowest at each wavevector, the first 6 carry 35, 12, 6, 3, 2 and 2%, and the other 36 together 41%.", "These are the 8 modes with the largest shares of the heat on this mesh of 630 wavevectors, each with its number of equivalent wavevectors, its frequency, speed and lifetime, and their joint share: branch 1 at q = (0, 1/9, 1/7), ×4, 21 cm⁻¹, 6.0 km/s, 2.7 ps, 4.8%; branch 1 at q = (0, 2/9, 1/7), ×4, 24 cm⁻¹, 5.4 km/s, 2.3 ps, 2.8%; branch 1 at q = (1/5, 1/9, −1/7), ×4, 23 cm⁻¹, 2.6 km/s, 6.9 ps, 2.5%; branch 2 at q = (0, 0, 1/7), ×2, 20 cm⁻¹, 6.5 km/s, 1.9 ps, 2.4%; branch 1 at q = (1/5, 0, −1/7), ×2, 18 cm⁻¹, 2.7 km/s, 8.9 ps, 2.2%; branch 1 at q = (1/5, 1/9, −2/7), ×4, 23 cm⁻¹, 5.1 km/s, 1.8 ps, 2.0%; branch 1 at q = (0, 0, 1/7), ×2, 17 cm⁻¹, 2.8 km/s, 8.7 ps, 2.0%; branch 1 at q = (1/5, 1/9, 0), ×4, 18 cm⁻¹, 2.4 km/s, 6.3 ps, 2.0%. The modes nearest Γ also stand for the longer waves that the mesh misses, so their shares, and those of the lowest frequencies, depend on the mesh. The four-phonon rates are sampled at random, so the lifetime and share of a mode that is scattered mostly that way can be far off.", "It would be 75% higher without four-phonon scattering, the same with one isotope of each element, and the same by relaxation times, which treat every collision as resisting the flow. Tunnelling between modes gives 62% of it, or 0.52 W/(m K), which is left out of the shares of the heat above. Our own correction for the longest sound waves, which phono3py's mesh samples poorly, gives 4% of the conductivity. In grains of 100 nm, whose walls scatter every phonon, it is 0.81 W/(m K), or 98% as much. That includes 0.52 W/(m K) of tunnelling, which was calculated again with the walls' scattering added to the modes' widths. Of the heat in those grains, tunnelling aside, half is carried below 56 cm⁻¹ and nine tenths below 278, and the lowest three branches carry 50%. With tunnelling, the conductivity within such a grain is 0.95 W/(m K) along a, 0.68 along b and 0.77 along c. Tunnelling isn't calculated again for the mean values without four-phonon scattering and with one isotope of each element, but is held at 0.52 W/(m K).", "By the fitted force constants, the lowest optical mode at Γ is 39 cm⁻¹, with 100% of its kinetic energy on F (55% on F3 and 41% on F2); and the lowest mode of the waves that double the cell, at the zone-boundary point q = (1, 0, 0), is 27 cm⁻¹, moving the atoms mostly along c, with 40% of its kinetic energy on In, 35% on Sr and 25% on F (14% on F2). Under 40 cm⁻¹ the fit can be off by tens of cm⁻¹, and can hide a weak instability. A mode can be low because its atoms are heavy, so these shares needn't show which atom is held most loosely.", "At 600 K its phonons are strongly damped. Heat then also shifts their frequencies, which is left out, and can change the value by a third or more.", "A separate calculation of its harmonic spectrum, by frozen waves, found no imaginary mode at its own wavevectors."]}, "run_times": {"this_property": ["Drawing of randomly displaced supercells: 2 s on 4 vCPUs (Intel Xeon).", "r²SCAN single point, 56 runs: from 6 s (70 atoms, 4 k-points) to 14 s (70 atoms, 2×2×2 k-mesh) on 16 vCPUs (AMD EPYC), summing to 8.6 min.", "r²SCAN single point, 48 runs: from 12 s (42 atoms, 4 k-points) to 24 s (42 atoms, 2×2×2 k-mesh) on 4 vCPUs (AMD EPYC), summing to 13 min.", "r²SCAN DFPT permittivity and Born charges with their ground state (14 atoms, 45 k-points, further k-points of its own for the field's response): 11 s on 16 vCPUs (AMD EPYC).", "phono3py and FourPhonon, phonon Boltzmann transport with three-phonon scattering and randomly sampled four-phonon processes, after a fit of force constants to given forces (14 atoms, 630 three-phonon q-points): 6.6 min on 16 vCPUs (AMD EPYC).", "Together these used 5.0 vCPU-hours."]}}